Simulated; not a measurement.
{"formula": "Cs3RbNp2Te6", "space_group": "C2/m", "property": "magnetic ground state among collinear orders", "method": {"name": "r²SCAN+rVV10", "program": "dft", "known_error": "On compounds of Ce, Yb and the actinides in our tests, it told rightly whether a magnet has a net moment or is an antiferromagnet in 29 of 41, and gave moments to 30 of 43 that have no magnetic order."}, "notes": ["The moments are spins alone, and a site's is that within a sphere whose radius is about 0.4 of its atom's shortest bond.", "A label such as Te2 counts that element's sites, in the structure's order.", "The values with spin–orbit coupling rest on a further run, with no atom moved and the spins started along c. All the others leave it out. A small change in an actinide's spin doesn't show that the coupling matters little.", "A partly filled 5f shell has several states in r²SCAN, and a calculation can end in one that is up to 0.1 eV per atom above the lowest, with another gap and another ranking of the magnetic orders.", "The moments on neptunium are the spins alone, without the orbital moment, which opposes the spin and is usually as large or larger. The real moments on neptunium, and their order, may be quite different, or they may vanish.", "With moments on an open 5f shell, the gap in r²SCAN+rVV10 was typically one to two thirds of HSE06's in our tests, both without spin–orbit coupling, which may narrow them.", "With spin–orbit coupling a gap in r²SCAN+rVV10 is usually too narrow, so it needn't be nearer the real one than the gap without."], "caution": "Some of these results are doubtful; see the notes after them.", "values": {"magnetic_order": "antiferromagnetic", "kind_of_order_is_decided_in_this_method": true, "net_moment_μB_per_formula_unit": 0.0, "site_moments_μB": {"Np": [3.27, -3.27], "Te2": [0.05, -0.05], "Te3": [0.09, -0.09]}, "with_spin_orbit": {"sizes_of_spin_moments_μB": {"Np": 3.09}}, "without_it_on_the_same_k_points": {"sizes_of_spin_moments_μB": {"Np": 3.28}}}, "structure": {"cell": {"a": 22.111, "b": 4.653, "c": 10.509, "beta": 107.94}, "sites": [["Cs", "2a", 0, 0, 0], ["Cs", "4i", 0.3485, 0, 0.667], ["Rb", "2c", 0, 0, 0.5], ["Np", "4i", 0.3282, 0, 0.1635], ["Te", "4i", 0.1752, 0, 0.644], ["Te", "4i", 0.1803, 0, 0.0467], ["Te", "4i", 0.4664, 0, 0.2362]], "relaxed_in": "r²SCAN+rVV10", "starting_structure": "a calculated one from the Alexandria database"}, "ground_state": {"method": "r²SCAN+rVV10", "program": "dft", "energy_above_hull_meV_per_atom": 61}, "notes_on_the_results": {"notes": ["By their coarse meshes of k-points, the list's energies can be several meV off.", "Spins are opposed in all of the Np–Np pairs at 4.65 Å and in half at 4.68 Å. The spins form (110) layers 1.6 to 3.0 Å apart, two up and two down.", "This is the lowest state found from 11 collinear starts. The list's distances and energies, per Np, are from rougher runs with fewer k-points, on the structure relaxed from parallel spins. With the two compared states relaxed and with the full k-points, this state lies 7.0 meV per Np below parallel spins. The order that is lowest in the list has no final run to set against this one, so the pattern of the opposed spins is in doubt. The list leaves out further states, from +2.2 up. In the list, the states at −1.0, −0.3, −0.2 and 0 are metals.", "This order ends lower than in the list, after a relaxation that strains the crystal by up to 1.3%.", "The ground state's band edges weren't searched for again with spin–orbit coupling, so its gap with that may be too wide."]}}